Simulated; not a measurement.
{"formula": "NbMo2", "space_group": "Fmmm", "property": "optical response and colour of a metal", "method": {"name": "r²SCAN", "program": "dft", "known_error": "In our tests on 21 metals, its reflectance near 633 nm missed the measured one by 4 percentage points in the median, but by 19 to 28 in copper, TiN and AuAl₂, and in an earlier test by 38 in VN."}, "notes": ["The spectrum is that of independent particles, without local fields or spin–orbit coupling. The free electrons' damping isn't calculated, but taken as 0.1 eV. The transitions between bands are smeared by 0.1 eV, and their lifetimes, which would smooth peaks and dips, are left out.", "A reflectance is a flat surface's at normal incidence, and the colour is that of its mirror reflection in daylight. They and ε are means over polarisations. The film is free-standing and has that mean ε, and the sunlight is AM1.5G. The sphere is far smaller than the wavelength, and a value for a range is a mean over photon energy.", "The lowest plasmon is taken as the first energy at which ε₁ rises through zero with an ε₂ under 2, or under 5 if that zero is sharp. The strongest peak of energy loss can lie far higher. Over 8 eV ε₁ often grazes zero, so the plasmon can be many eV wide, and another zero could have counted. Its energy hasn't been tested against measurement."], "caution": "The crystal's structure or ground state is in some doubt; see the notes after the results.", "structure": {"cell": {"a": 3.193, "b": 4.545, "c": 13.504}, "sites": [["Nb", "4a", 0, 0, 0], ["Mo", "8i", 0, 0, 0.3301]], "relaxed_in": "r²SCAN", "starting_structure": "a calculated one, made by putting other elements into a structure from the Materials Project or the Crystallography Open Database and relaxing it with the learned potential PET-OMat"}, "values": {"unscreened_plasma_energy_of_free_electrons_eV": 7.87, "least_unscreened_plasma_energy_over_polarisations_eV": 7.61, "polarisation_of_plasmon_and_onset": "none, as they are those of the mean ε", "lowest_plasmon_eV": 11.12, "interband_onset_eV": null, "reflectance_percent": {"450 nm": 59, "550 nm": 60, "633 nm": 61, "650 nm": 62}, "permittivity_at_633_nm": {"ε1": -3.5, "ε2": 28}, "interband_ε2": {"0.5 eV": 44, "0.75 eV": 38, "1 eV": 35, "1.25 eV": 37, "1.5 eV": 32, "2 eV": 27, "3 eV": 20, "5 eV": 19}, "plasmonic_quality_−ε1/ε2_at_633_nm": 0.12, "colour_CIELAB": {"L*": 82, "a*": -1, "b*": 1, "C*": 2}, "sunlight_absorbed_by_an_opaque_piece_percent": 32, "daylight_through_a_10_nm_film_percent": 14, "width_of_hyperbolic_range_eV": 0.0, "absorption_of_a_small_sphere_in_water_um2_per_um3": {"400 to 700 nm": 10, "700 to 1350 nm": 3.6}, "mean_interband_ε2_from_800_to_2500_nm": 37}, "ground_state": {"method": "r²SCAN", "program": "dft", "energy_above_hull_meV_per_atom": 45, "magnetic_order": "none"}, "notes_on_the_results": {"notes": ["The free electrons' plasma energy is 7.87 eV (8.1 along a, 7.9 along b and 7.6 along c). The mean ε₁ first rises through zero at 3.51 eV, but with an ε₂ of 20 that is too damped to count as a plasmon. The lowest zero that is sharp, or has little loss, is the plasmon at 11.12 eV.", "The mean ε₂ of the transitions between bands is already over 1 at 0.3 eV, the lowest energy that is looked at, so no onset is given. A clear window, in which it stays under 1 just above the plasmon, is looked for only where the plasmon lies under 5 eV.", "At 633 nm, depending on the polarisation, it reflects 62% along a, 60% along b and 62% along c, a contrast of 2 points.", "The absorption of a small sphere of it in water has no strong, clear peak between 0.5 and 5 eV, but rises to 24 μm² per μm³ by 5 eV. The sphere's plasmon needs ε₁ near −3.5 and a small ε₂.", "From 3.20 eV to 4.17 eV, ε₁ is negative for one polarisation and positive for another. But to count as hyperbolic it has to be larger in size than ε₂ in both, and no such range is 0.05 eV wide. Within that stretch it comes nearest at 3.48 eV, where ε is −1.8 + 22i along a, −2.1 + 20i along b and 3.6 + 19i along c.", "The remaining notes are on the crystal's structure and ground state.", "The crystal lies 45 meV per atom above another structure of this formula, one from OQMD in space group I4/mmm."]}, "run_times": {"this_property": ["r²SCAN single point with independent-particle optics (3 atoms, 1,500 k-points, 53 bands, k·p interpolation between the k-points): 57 s on 4 vCPUs (AMD EPYC)."]}}